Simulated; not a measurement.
{"formula": "VIrSi", "space_group": "P-6m2", "property": "Mössbauer parameters", "of": {"nucleus": "193Ir"}, "method": {"name": "r²SCAN", "program": "dft", "known_error": "These runs use the DFT code's usual PAW data, as the ground state did."}, "notes": ["The hyperfine field rests on the calculated magnetic order, leaves out its orbital and dipolar parts, which can be as large, and isn't given as a value. It has hardly been tested at this nucleus, and may be several times off.", "Spin–orbit coupling is left out, which can move the gradients at and beside Ir. In our tests it moved some heavy elements' by next to nothing, and Bi's in Bi₂Se₃ by over half.", "The gradients are those of the magnetic state, whose order, uneven filling of the orbitals or slight distortion can give a site a gradient or an asymmetry that the structure's symmetry forbids."], "caution": "The crystal's structure or ground state is in some doubt; see the notes after the results.", "values": {"sites": {"Ir": {"isomer_shift_mm_per_s": 0.58, "quadrupole_splitting_mm_per_s": 2.05, "Vzz_1e21_V_per_m2": 13.3, "asymmetry": 0, "Vzz_axis": "along c", "contact_hyperfine_field_T": null}}}, "structure": {"cell": {"a": 4.126, "c": 2.773}, "sites": [["V", "1a", 0, 0, 0], ["Ir", "1d", "1/3", "2/3", 0.5], ["Si", "1f", "2/3", "1/3", 0.5]], "relaxed_in": "r²SCAN", "starting_structure": "a calculated one from the Alexandria database"}, "ground_state": {"method": "r²SCAN", "program": "dft", "energy_above_hull_meV_per_atom": 136, "magnetic_order": "antiferromagnetic"}, "notes_on_the_results": {"notes": ["The parameters are for atoms at rest. Velocities are for the γ ray of 73 keV. The splitting has the sign of eQVzz, for the ground level's tabulated quadrupole moment Q of +751 mb (Stone, IAEA, INDC(NDS)-0833, 2021).", "At Ir the calculation gives a contact hyperfine field of zero.", "By Löwdin's projections in the DFT code, Ir's d orbitals hold 8.06 electrons, and dxy + dx²−y² − (dxz + dyz)/2 − dz² is +0.03, with z along the axis of Vzz. These counts move charge from anions to cations, so they compare only between sites with like neighbours, and to about 0.03 electron. A positive imbalance makes Vzz more positive, but uneven p orbitals, which aren't counted, often outweigh it.", "The isomer shift is against Ir metal, from the density at the nucleus by a straight line that is fitted to the measured shifts of 7 sites. So few sites make the known error itself unsure, and five of them are complex ions, which we calculated in salts of our own choice.", "The remaining notes are on the crystal's structure and ground state.", "The crystal lies 136 meV per atom above another structure of this formula, one built by analogy with a form of MnIrSi, in space group Pnma.", "Only some starts reach its moments, and DFT often gives such a metal moments that the real one lacks, so this one's may not be real."]}, "run_times": {"this_property": ["r²SCAN single point with electric field gradients (6 atoms, 6,000 k-points, spin-polarised): 78 s on 4 vCPUs (Intel Xeon).", "r²SCAN single point with electric field gradients on a coarser k-mesh as a check (6 atoms, 3,072 k-points, spin-polarised): 86 s on 4 vCPUs (Intel Xeon).", "r²SCAN single point (6 atoms, 1,296 k-points, spin-polarised): 60 s on 4 vCPUs (AMD EPYC).", "Together these used 15 vCPU-minutes."]}}